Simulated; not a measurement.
{"formula": "Ca3VN3", "space_group": "Cmcm", "property": "band gap under pressure", "method": {"name": "r²SCAN, from cells of slightly less and more volume with the shape and atoms relaxed, at 0 K", "program": "dft", "known_error": "In our tests of r²SCAN on nine mostly stiff crystals without moments, the gap's dE/d ln V was on average 1.0 eV from the measured one and its dE/dP 7 meV per GPa, though a soft crystal's error per GPa can be many times that."}, "caution": "Some of these results are doubtful; see the notes after them.", "structure": {"cell": {"a": 8.489, "b": 10.33, "c": 5.053}, "sites": [["Ca", "4c", 0, 0.1082, 0.25], ["Ca", "8g", 0.2139, 0.3848, 0.25], ["V", "4c", 0, 0.6973, 0.25], ["N", "4c", 0, 0.8728, 0.25], ["N", "8g", 0.1928, 0.6241, 0.25]], "relaxed_in": "r²SCAN", "starting_structure": "a measured one from the Crystallography Open Database"}, "values": {"gap_slope_with_pressure_meV_per_GPa": -5.2, "gap_slope_with_log_volume_eV": 0.49, "least_direct_gap_slope_with_log_volume_eV": -1.26, "hydrostatic_bulk_modulus_GPa": 94.4}, "ground_state": {"method": "r²SCAN", "program": "dft", "energy_above_hull_meV_per_atom": 0, "band_gap_eV": 1.06, "magnetic_order": "none"}, "notes_on_the_results": {"notes": ["With 2% less and more volume (steps of 0.02 in ln V), and the shape and atoms relaxed, the pressure changes by +1.97 and −1.81 GPa, which is a bulk modulus of 94.4 GPa. Each 1% of volume changes a by 0.31%, b by 0.35% and c by 0.34%.", "The r²SCAN gap changes by −11 meV when squeezed and by +9 meV when stretched, so dE/d ln V is 0.49 eV and dE/dP is −5.2 meV per GPa.", "The least direct gap changes by +26 meV when squeezed and by −25 meV when stretched, so its dE/d ln V is −1.26 eV and its dE/dP is 13.4 meV per GPa.", "A slope of under 1 eV in the volume is within the method's error, so even its sign is unsure.", "The remaining notes are on the crystal's structure and ground state.", "At its size, the gap in r²SCAN is typically 20 to 40% too narrow, by our tests, and can be under half the real one."]}, "run_times": {"this_property": ["r²SCAN relaxation in a fixed cell, 6 runs (14 atoms, 192 k-points): from 19 s (2 steps) to 50 s (6 steps) on 16 vCPUs (AMD EPYC), summing to 3.3 min.", "r²SCAN single point with band energies, 3 runs (14 atoms, 48 k-points, bands at 49 k-points): 9 to 10 s each on 4 vCPUs (AMD EPYC), summing to 28 s.", "Together these used 54 vCPU-minutes."]}}